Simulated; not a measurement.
{"material": "P6₃/mmc Tm(0001) on R-3c GaF₃(0001)", "family": "metals on semiconductors and insulators", "design": {"substrate": "GaF3", "film": "Tm", "fit": 1}, "method": "One abrupt interface between two stoichiometric slabs in vacuum, at 0 K, with the film strained to the substrate. The bulk runs that line the slabs up are on that build too, but HSE06's edges are from an earlier one, and keep the places that they have there against the middle of r²SCAN+rVV10's gap. Indices are on the axes of each space group's standard setting. Each crystal was relaxed beforehand in r²SCAN+rVV10 in VASP. The learned potential PET-MAD ranked its faces and endings, and with D3 chose the arrangement, and but for magnetic metals and some other magnets set the film's thinning and inner displacements and each slab's far face, which DFT holds as they are. On earlier builds of our DFT code (PAW, 480 eV, dipole correction), r²SCAN+rVV10 first relaxed up to 6 Å on each side of the interface, and the same atoms of each slab alone, for up to three pairs of endings. The values are those of the pair with the highest work of separation less the cost of its two cuts, which is the potential's less what the bare slabs gain in DFT. Band edges are those of the unstrained bulk crystals in HSE06, plus any spin–orbit shift, lined up by the atoms' potentials in each slab's middle, and followed to the interface along any field there. The spin–orbit shifts of GaF₃ are from r²SCAN in VASP.", "check_against_measurements": {"summary": "The barriers were compared with published measurements on 249 pairs, whatever face was measured and with a pair's two barriers related by its measured gap, and were 0.45 eV off for electrons and 0.53 for holes (root mean square), with the largest misses on wide gaps. Their differences between two substrates under one metal beat predicting none, though for electrons only narrowly without the gaps of over 5 eV, but those between two metals on one substrate didn't: they were 0.44 eV off against 0.38, though 70% of those measured at 0.2 eV or more had the right sign. The works were compared with those of 62 pairs, mostly from liquid drops on ceramics or glass and then raised by 28% (the median by which the solid metals' calculated surface energies exceed their liquids' measured surface tensions), and were 0.76 J/m² too high on average, most of all on nitrides, SiC and diamond, and their differences were worse than predicting none (1.04 against 0.54 J/m²). The dipole is unchecked. Where two metals' barriers were calculated to differ by 0.65 eV or more, the measured difference was typically a third of that, so a ranking of metals is the calculation's, and may not hold in real contacts. The 25 electron barriers that were calculated at 0.6 eV or less, with 1.5 eV or more for holes, were 0.5 eV too low on average. About a fifth of the library was added after this comparison: most of its magnets, ordered alloys and semimetals, every crystal of over 24 atoms, and those with Pr, Nd or a noble gas. Eleven electron barriers with those metals, seven of them Cr's, were then 0.77 eV off, or 0.43 without Cr on BN, which was 2.2 eV too low. Three more were stopped unfinished.", "properties": {"electron barrier": {"bar": "missed, with an error in a change of substrate of 0.63 eV, against a bar of 0.40 and 1.31 for predicting no change", "least_change_taken_as_resolved": "0.65 eV"}, "hole barrier": {"bar": "missed, with an error in a change of substrate of 0.80 eV, against a bar of 0.40 and 1.71 for predicting no change", "least_change_taken_as_resolved": "0.8 eV"}}, "failed": {"a barrier's change between two metals on one substrate": "an error of 0.44 eV, against a bar of 0.40 and 0.38 for predicting no change", "work of separation": "an error in a change of 1.04 J/m², against a bar of 0.45 and 0.54 for predicting no change"}}, "known_limit": "Against measurements of liquid metals on crystals with a gap, this method's works of separation did worse than predicting no change. They are those of ideal, clean faces, and can be many times the measured ones, above all on diamond, SiC and nitrides. Our DFT code often warns that a k-mesh, which is shifted off Γ, lacks the crystal's symmetry. For 107 bulk crystals with that warning, the HSE06 gaps were within 0.1 eV of VASP's. Its effect on the slabs is untested.", "warnings": ["Nothing tests how far the two crystals would react in time, or whether this interface could be grown. Other faces, endings or oxygen contents can give very different values."], "caution": "Some of these results are doubtful; see the notes after them.", "substrate": {"formula": "GaF3", "space_group": "R-3c", "lattice_lengths_A": [4.829, 4.829, 13.186], "face": "(0001)", "cells_in_the_ending": 2, "outer_planes_before_relaxing": "F, Ga at 1.1 Å, F₅ at 2.2 Å", "on_the_relaxed_bare_face": "each element's outermost atom lies at a depth of 0.0 Å for F and 1.7 Å for Ga", "hse06_gap_eV": 7.76, "r2scan_rvv10_gap_without_spin_orbit_coupling_eV": 6.19, "spin_orbit_coupling_included": true, "bare_ionisation_energy_eV": 13.46, "bare_electron_affinity_eV": 5.7}, "film": {"formula": "Tm", "space_group": "P6_3/mmc", "lattice_lengths_A": [3.548, 3.548, 5.491], "face": "(0001)", "cells_in_the_ending": 1, "outer_planes_before_relaxing": "Tm, Tm at 2.7 Å", "note": "The lattice lengths are the unstrained crystal's, and the bare levels the strained film's.", "bare_work_function_eV": 3.28}, "fit": "7 cells of Tm(0001) on 4 of GaF₃(0001), with [41-50] along [1-210], in 80.8 Å² and 179 atoms; the film is strained by +2.9% and +2.9% in the plane and −2.0% along its normal", "values": {"electron_barrier_eV": 0.23, "hole_barrier_eV": 7.52, "work_of_separation_J_per_m2": 4.76, "shortest_distance_across_A": 2.13, "interface_dipole_eV": -2.65}, "standard_errors": {"electron_barrier_eV": 0.2, "hole_barrier_eV": 0.2, "interface_dipole_eV": 0.2}, "definitions": {"electron_barrier_eV": "The substrate's conduction edge less the Fermi level.", "hole_barrier_eV": "The Fermi level less the substrate's valence edge.", "work_of_separation_J_per_m2": "The energy to part the interface into two relaxed slabs, with the film still strained.", "shortest_distance_across_A": "The shortest distance between an atom of the substrate and one of the film.", "interface_dipole_eV": "How far joining raises the film's levels against the substrate's, from where a common vacuum level puts them.", "standard_errors": "Rough allowances for tied endings, a field in a slab, charge in r²SCAN's bands or a semimetal's gap on the k-mesh. They aren't statistical, and leave out the method's own error."}, "search": ["the learned potential PET-MAD, with D3's dispersion, relaxed 64 placings of 2 pairs of endings, and has a work of separation of 2.99 J/m² for this one", "GaF₃(0001) is made neutral by a partly filled outer plane, and ends, before relaxing and in 2 cells of its face, in F, Ga at 1.1 Å, F₅ at 2.2 Å", "Tm ends, before relaxing and in one cell of its face, in Tm, Tm at 2.7 Å", "the potential has no spin, and was given Y in place of Tm"], "other_endings": ["in the same DFT with GaF₃ ending in F₃, Ga₂ at 1.1 Å, F₆ at 2.2 Å, which ranks 1.70 J/m² behind: electron barrier 0.31 eV, hole barrier 7.45 eV, dipole −3.05 eV and work of separation 3.18 J/m², with a bare ionisation energy of 13.78 eV for GaF₃ and Tm–F nearest across (its joined cell's furthest atom, of F, moved 2.82 Å; less sure, for charge in r²SCAN's own bands, a rearranged joined cell and a rearranged bare slab)"], "bonding": "shortest distance across 2.13 Å (Tm–F, the film's atom first); contacts within 1.17 times their covalent radii and 0.7 Å of both atoms' shortest: Tm–F 29.7 per nm² at 2.13–2.75 Å, Tm–Ga 12.4 per nm² at 2.73–3.19 Å", "structure": {"cell_A": [[-9.658, 0.0, 0.0], [4.829, -8.364, 0.0], [0.0, 0.0, 48.0]], "symbols": "F Ga F F F F F Ga Ga F F F F F F Ga Ga F F F F F F Ga Ga F F F F F F Ga Ga F F F F F F Ga Ga F F F F F F Ga Ga F F F F F F Ga Ga F F F F F F Ga Ga F F F F F Ga F F Ga F F F F F Ga Ga F F F F F F Ga Ga F F F F F F Ga Ga F F F F F F Ga Ga F F F F F F Ga Ga F F F F F F Ga Ga F F F F F F Ga Ga F F F F F F Ga Ga F F F F F Ga F Tm Tm Tm Tm Tm Tm Tm Tm Tm Tm Tm Tm Tm Tm Tm Tm Tm Tm Tm Tm Tm Tm Tm Tm Tm Tm Tm Tm Tm Tm Tm Tm Tm Tm Tm", "substrate_atoms": 144, "positions_from_the_learned_potential_A": [[-0.35, -2.43, 6.93], [-0.53, -2.56, 8.63], [-0.69, -1.0, 9.64], [-0.72, -4.22, 9.38], [-2.45, -2.49, 9.09], [-3.87, -5.14, 9.17], [3.67, -6.7, 9.37], [0.03, -5.49, 10.53], [-4.86, -5.65, 10.49], [-1.56, -5.44, 11.52], [-1.76, -2.75, 11.6], [0.8, -4.25, 11.73], [-6.32, -5.43, 11.63], [-4.18, -7.06, 11.49], [-4.0, -4.33, 11.63], [-2.43, -4.17, 12.66], [2.41, -4.17, 12.72], [1.55, -2.89, 13.8], [-0.65, -1.4, 13.79], [-0.91, -4.04, 13.78], [-3.31, -2.92, 13.78], [-3.04, -5.59, 13.77], [-5.72, -4.04, 13.79], [0.0, -2.79, 14.89], [-2.41, -6.97, 14.89], [-1.54, -2.66, 15.99], [0.66, -4.18, 15.99], [-6.37, -5.7, 15.99], [-3.95, -6.84, 15.99], [-4.17, -4.18, 15.99], [-1.54, -5.7, 15.99], [0.0, -5.58, 17.09], [-4.83, -5.58, 17.09], [-5.71, -4.31, 18.19], [-5.49, -6.97, 18.19], [-0.88, -1.27, 18.19], [-0.88, -4.31, 18.19], [-3.07, -2.79, 18.19], [-3.29, -5.45, 18.19], [-7.24, -4.18, 19.28], [-2.41, -4.18, 19.28], [0.88, -4.05, 20.38], [0.66, -1.39, 20.38], [-3.95, -7.1, 20.38], [-3.95, -4.05, 20.38], [-1.76, -5.58, 20.38], [-1.54, -2.92, 20.38], [0.0, -2.79, 21.48], [-4.83, -2.79, 21.48], [-3.25, -5.67, 22.64], [-5.48, -4.14, 22.64], [3.95, -6.86, 22.62], [-0.83, -1.54, 22.66], [-0.72, -4.17, 22.63], [-3.29, -2.66, 22.64], [-4.83, -5.57, 23.63], [-0.02, -5.58, 23.62], [-6.36, -5.44, 24.76], [-4.11, -6.88, 24.8], [-3.99, -4.32, 24.92], [-1.53, -5.57, 24.9], [-1.81, -2.75, 24.93], [0.84, -4.33, 24.7], [2.39, -4.17, 25.78], [-2.4, -4.26, 25.83], [-3.34, -4.75, 27.52], [-5.96, -4.08, 27.16], [1.39, -2.83, 26.63], [-0.64, -0.91, 27.31], [-1.09, -3.99, 27.09], [1.05, -2.5, 28.45], [-2.63, -2.16, 28.58], [2.07, -6.61, 6.93], [1.89, -6.74, 8.63], [1.73, -5.18, 9.64], [-3.13, -0.04, 9.38], [-0.04, -6.67, 9.09], [-6.29, -0.96, 9.17], [1.26, -2.51, 9.37], [-2.39, -1.31, 10.53], [-7.28, -1.47, 10.49], [-3.98, -1.25, 11.52], [0.66, -6.94, 11.6], [-1.61, -0.07, 11.73], [-8.74, -1.25, 11.63], [-6.59, -2.88, 11.49], [-6.41, -0.15, 11.63], [-0.02, -8.36, 12.66], [4.82, -8.36, 12.72], [3.97, -7.07, 13.8], [1.77, -5.58, 13.79], [1.5, -8.22, 13.78], [-0.89, -7.1, 13.78], [-5.45, -1.4, 13.77], [-3.3, -8.23, 13.79], [2.41, -6.97, 14.89], [-4.83, -2.79, 14.89], [0.88, -6.84, 15.99], [3.07, -8.36, 15.99], [-8.78, -1.52, 15.99], [-6.37, -2.66, 15.99], [-1.76, -8.36, 15.99], [-3.95, -1.52, 15.99], [-2.41, -1.39, 17.09], [-7.24, -1.39, 17.09], [-8.12, -0.13, 18.19], [-7.9, -2.79, 18.19], [1.54, -5.45, 18.19], [-3.29, -0.13, 18.19], [-0.66, -6.97, 18.19], [-5.71, -1.27, 18.19], [-4.83, -8.36, 19.28], [-4.83, -0.0, 19.28], [3.29, -8.24, 20.38], [3.07, -5.58, 20.38], [-6.37, -2.92, 20.38], [-1.54, -8.24, 20.38], [-4.17, -1.39, 20.38], [0.88, -7.1, 20.38], [2.41, -6.97, 21.48], [-2.41, -6.97, 21.48], [-5.7, -1.5, 22.63], [-3.07, -8.33, 22.65], [1.51, -2.69, 22.64], [1.54, -5.73, 22.62], [1.77, -8.34, 22.68], [-0.9, -6.89, 22.64], [-7.26, -1.4, 23.65], [-2.37, -1.4, 23.68], [-8.73, -1.17, 24.86], [-6.53, -2.76, 24.79], [-6.4, -0.14, 24.9], [-3.96, -1.44, 24.82], [0.58, -6.96, 24.85], [-1.49, -0.15, 24.84], [-4.76, -8.23, 25.9], [-4.78, -0.11, 25.74], [-5.5, -0.59, 27.44], [-3.29, -7.88, 27.13], [-5.63, -6.76, 26.88], [1.56, -5.55, 26.83], [1.61, -8.3, 26.76], [2.35, -6.95, 27.88], [-0.93, -6.25, 28.75], [-2.51, -7.67, 41.07], [-4.59, -7.27, 38.35], [-2.53, -7.66, 35.52], [-4.57, -7.33, 32.37], [-2.51, -7.88, 29.21], [0.94, -6.47, 41.07], [-1.14, -6.07, 38.35], [0.92, -6.47, 35.52], [-1.19, -5.95, 32.74], [0.91, -6.42, 30.22], [-1.82, -4.08, 41.07], [-3.9, -3.68, 38.35], [-1.84, -4.08, 35.52], [-4.08, -3.68, 32.31], [-1.69, -4.14, 29.25], [-5.27, -5.28, 41.07], [2.31, -4.88, 38.35], [-5.29, -5.28, 35.52], [2.38, -5.06, 32.95], [-5.28, -5.16, 29.04], [1.63, -2.89, 41.07], [-0.45, -2.49, 38.35], [1.61, -2.89, 35.52], [-0.58, -2.53, 32.73], [-7.75, -2.94, 30.8], [-1.13, -0.5, 41.07], [-3.21, -0.1, 38.35], [-1.15, -0.5, 35.52], [-3.18, -0.2, 32.65], [-1.14, -0.68, 29.6], [-4.58, -1.7, 41.07], [-6.66, -1.29, 38.35], [-4.6, -1.69, 35.52], [-6.47, -0.99, 32.73], [-4.65, -1.65, 29.44]], "relaxed_positions_A": [[-0.35, -2.43, 6.93], [-0.53, -2.56, 8.63], [-0.69, -1.0, 9.64], [-0.72, -4.22, 9.38], [-2.45, -2.49, 9.09], [-3.87, -5.14, 9.17], [3.67, -6.7, 9.37], [0.03, -5.49, 10.53], [-4.86, -5.65, 10.49], [-1.56, -5.44, 11.52], [-1.76, -2.75, 11.6], [0.8, -4.25, 11.73], [-6.32, -5.43, 11.63], [-4.18, -7.06, 11.49], [-4.0, -4.33, 11.63], [-2.43, -4.17, 12.66], [2.41, -4.17, 12.72], [1.55, -2.89, 13.8], [-0.65, -1.4, 13.79], [-0.91, -4.04, 13.78], [-3.31, -2.92, 13.78], [-3.04, -5.59, 13.77], [-5.72, -4.04, 13.79], [0.0, -2.79, 14.89], [-2.41, -6.97, 14.89], [-1.54, -2.66, 15.99], [0.66, -4.18, 15.99], [-6.37, -5.7, 15.99], [-3.95, -6.84, 15.99], [-4.17, -4.18, 15.99], [-1.54, -5.7, 15.99], [0.0, -5.58, 17.09], [-4.83, -5.58, 17.09], [-5.71, -4.31, 18.19], [-5.49, -6.97, 18.19], [-0.88, -1.27, 18.19], [-0.88, -4.31, 18.19], [-3.07, -2.79, 18.19], [-3.29, -5.45, 18.19], [-7.24, -4.18, 19.28], [-2.41, -4.18, 19.28], [0.88, -4.05, 20.38], [0.66, -1.39, 20.38], [-3.95, -7.1, 20.38], [-3.95, -4.05, 20.38], [-1.76, -5.58, 20.38], [-1.54, -2.92, 20.38], [0.0, -2.79, 21.48], [-4.83, -2.79, 21.48], [-3.31, -5.68, 22.57], [-5.52, -4.16, 22.59], [3.93, -6.84, 22.62], [-0.92, -1.55, 22.61], [-0.64, -4.18, 22.61], [-3.29, -2.73, 22.56], [-4.85, -5.52, 23.65], [0.06, -5.61, 23.64], [-6.33, -5.4, 24.83], [-4.08, -6.9, 24.74], [-3.94, -4.29, 24.82], [-1.52, -5.61, 24.77], [-1.78, -2.75, 24.86], [0.83, -4.32, 24.81], [2.33, -4.23, 25.96], [-2.32, -4.29, 25.74], [-3.28, -5.04, 27.26], [-5.89, -4.26, 27.33], [1.68, -2.97, 27.19], [-0.3, -1.13, 26.96], [-1.02, -4.1, 27.0], [0.35, -3.71, 30.52], [-2.13, -2.29, 28.34], [2.07, -6.61, 6.93], [1.89, -6.74, 8.63], [1.73, -5.18, 9.64], [-3.13, -0.04, 9.38], [-0.04, -6.67, 9.09], [-6.29, -0.96, 9.17], [1.26, -2.51, 9.37], [-2.39, -1.31, 10.53], [-7.28, -1.47, 10.49], [-3.98, -1.25, 11.52], [0.66, -6.94, 11.6], [-1.61, -0.07, 11.73], [-8.74, -1.25, 11.63], [-6.59, -2.88, 11.49], [-6.41, -0.15, 11.63], [-0.02, -8.36, 12.66], [4.82, -8.36, 12.72], [3.97, -7.07, 13.8], [1.77, -5.58, 13.79], [1.5, -8.22, 13.78], [-0.89, -7.1, 13.78], [-5.45, -1.4, 13.77], [-3.3, -8.23, 13.79], [2.41, -6.97, 14.89], [-4.83, -2.79, 14.89], [0.88, -6.84, 15.99], [3.07, -8.36, 15.99], [-8.78, -1.52, 15.99], [-6.37, -2.66, 15.99], [-1.76, -8.36, 15.99], [-3.95, -1.52, 15.99], [-2.41, -1.39, 17.09], [-7.24, -1.39, 17.09], [-8.12, -0.13, 18.19], [-7.9, -2.79, 18.19], [1.54, -5.45, 18.19], [-3.29, -0.13, 18.19], [-0.66, -6.97, 18.19], [-5.71, -1.27, 18.19], [-4.83, -8.36, 19.28], [-4.83, 0.0, 19.28], [3.29, -8.24, 20.38], [3.07, -5.58, 20.38], [-6.37, -2.92, 20.38], [-1.54, -8.24, 20.38], [-4.17, -1.39, 20.38], [0.88, -7.1, 20.38], [2.41, -6.97, 21.48], [-2.41, -6.97, 21.48], [-5.69, -1.55, 22.61], [-3.03, -8.36, 22.59], [1.52, -2.62, 22.62], [1.58, -5.67, 22.55], [1.74, -8.38, 22.54], [-0.87, -6.83, 22.54], [-7.21, -1.39, 23.72], [-2.49, -1.42, 23.64], [-8.8, -1.15, 24.75], [-6.65, -2.8, 24.89], [-6.39, -0.16, 24.86], [-3.96, -1.36, 24.76], [0.72, -6.98, 24.68], [-1.69, -0.07, 24.76], [-4.96, -8.23, 25.68], [-4.74, 0.04, 26.02], [-6.02, -1.3, 28.32], [-3.77, -7.79, 28.46], [-5.47, -6.91, 26.87], [1.6, -5.63, 27.0], [2.25, -8.17, 28.25], [2.86, -8.0, 30.9], [-1.11, -6.31, 28.44], [-3.04, -7.66, 40.49], [-5.11, -7.26, 37.76], [-3.05, -7.66, 34.93], [-4.52, -7.17, 32.15], [-1.96, -7.96, 29.73], [0.41, -6.47, 40.49], [-1.67, -6.06, 37.76], [0.4, -6.46, 34.93], [-1.41, -5.63, 32.27], [1.07, -6.44, 28.95], [-2.35, -4.08, 40.49], [-4.42, -3.68, 37.76], [-2.36, -4.07, 34.93], [-4.43, -3.72, 31.75], [-1.92, -4.34, 29.05], [-5.8, -5.27, 40.49], [1.78, -4.87, 37.76], [-5.81, -5.27, 34.93], [2.1, -5.32, 32.0], [-4.94, -5.83, 28.71], [1.1, -2.88, 40.49], [-0.98, -2.48, 37.76], [1.09, -2.88, 34.93], [-1.34, -2.19, 32.21], [-6.94, -3.13, 29.13], [-1.66, -0.49, 40.49], [-3.73, -0.09, 37.76], [-1.67, -0.49, 34.93], [-4.38, -0.13, 32.15], [-0.33, -1.15, 29.09], [-5.11, -1.69, 40.49], [-7.18, -1.29, 37.76], [-5.12, -1.68, 34.93], [-7.44, -1.75, 32.2], [-3.96, -1.37, 29.05]], "largest_force_eV_per_A": 0.052}, "notes_on_the_results": {"warnings": ["GaF₃'s bare levels, and so the dipole, are those of its partly filled plane, and may be far from a real surface's. So may the line-up, where the crystals hardly bond.", "The Fermi level has reached r²SCAN's own conduction band, whose carriers hold it back, so the barriers are less sure. The edges are read just behind the relaxed atoms.", "The joined cell has rearranged, moving an atom of Ga in GaF₃ by 3.0 Å and an atom of Tm in Tm by 1.7 Å, and another search could end elsewhere.", "The crystals have begun to react or mix, and the values include that. These atoms have lost at least half of their shortest bonds to their own crystal, and are bonded to the other: 10 F of GaF₃ (from Ga to Tm) and 2 Ga of GaF₃ (from F to Tm).", "Alone, the slab of GaF₃ has rearranged, moving an atom of F by 1.5 Å. Its bare levels are that slab's, and the work is measured against it.", "The calculated cell of GaF₃ differs in shape from its measured one by over 5%, so the fit and the strains may not be the real crystal's.", "In the joined cell, through much of the slab of Tm, some distances between neighbours have changed by about 0.4 Å beyond any strain, so it may no longer have the structure that is named.", "The 4f electrons of Tm are held in the core, as for a trivalent atom. The earlier builds, which ran the first relaxations and any first HSE06 run, had pslibrary's PAW files with an added f projector that was set by agreement with VASP."]}, "run_times": ["structure search with the learned potential PET-MAD and D3 (179 atoms): 699 s on 16 vCPUs (AMD EPYC).", "r²SCAN+rVV10 potentials and edges of a bulk crystal in our DFT code (8 atoms): 7 s on 16 vCPUs (AMD EPYC).", "HSE06 band edges of a bulk crystal in our DFT code (8 atoms): 15 s on 16 vCPUs (Intel Xeon).", "r²SCAN+rVV10 relaxation of a slab in our DFT code, 6 runs (35 to 179 atoms): 74 to 1,362 s each on 16 vCPUs (AMD EPYC, Intel Xeon).", "r²SCAN+rVV10 single point of a slab in our DFT code, 2 runs (179 atoms): 197 to 261 s each on 60 vCPUs (AMD EPYC).", "r²SCAN+rVV10 single point of a slab in our DFT code, 3 runs (35 to 144 atoms): 67 to 226 s each on 16 vCPUs (AMD EPYC, Intel Xeon).", "r²SCAN+rVV10 single point of a slab in our DFT code, 2 runs (179 atoms): 188 to 224 s each on 32 vCPUs (AMD EPYC).", "r²SCAN+rVV10 single point of a slab in our DFT code, 2 runs (144 atoms): 182 to 236 s each on 16 vCPUs (Intel Xeon).", "r²SCAN+rVV10 single point of a slab in our DFT code (35 atoms): 79 s on 8 vCPUs (AMD EPYC).", "potentials and band edges of a bulk crystal in our DFT code, in r²SCAN+rVV10 (8 atoms): 5 s on 16 vCPUs (AMD EPYC).", "HSE06 band edges of GaF₃, at listed points and over the zone, in our DFT code (8 atoms): 14 s on 16 vCPUs (AMD EPYC)."]}